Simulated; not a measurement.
{"formula": "K2PdSe2", "space_group": "Immm", "property": "relaxed structure and formation energy", "method": {"name": "r²SCAN+rVV10", "program": "dft", "known_error": "On compounds with a large volume per atom in our tests, it missed measured formation enthalpies by 0.06 eV per atom and volumes by 1.7% on average. Its competing phases and elements may have used one too. Put on one zero, their energies agreed within 0.13 meV per atom in nine of ten, but about one magnetic run in fifty ended in another state."}, "notes": ["A learned potential took the relaxation's first steps, and DFT finished it. No distortion of lower symmetry was looked for, except any that an order of spins or orbitals brings, so the crystal may be unstable against one.", "The hull is built from a list of measured and predicted phases of these elements, in the same method. Most of those were relaxed by a learned potential and then loosely by DFT, which in a few left the potential's cell as it was.", "In our tests the cohesive energies of 22 transition metals missed by 0.4 eV per atom on average, and a compound carries its elements' errors in proportion.", "The formation energy is relative to bcc K, fcc Pd (ferromagnetic in r²SCAN+rVV10, unlike the real metal; the moments lower that metal by about 10 meV per Pd atom) and trigonal Se."], "caution": "Some of these results are doubtful; see the notes after them.", "values": {"formation_energy_eV_per_atom": -1.051, "energy_above_hull_meV_per_atom": 0, "cohesive_energy_eV_per_atom": 3.39, "band_gap_eV": 1.03, "gap_is_direct": false, "least_direct_gap_eV": 1.55, "density_g_per_cm3": 4.3, "volume_Å3_per_atom": 26.45, "magnetic_order": "none", "dimensions_of_bonding": 3, "is_polar": false, "nearest_neighbours_Å": {"Pd–Se": 2.49, "K–Se": 3.33}, "neighbours": {"K": "6 Se (2 at 3.33 and 4 at 3.35 Å)", "Pd": "4 Se at 2.49 Å [PdSe₄ square, angles 82 to 98°]", "Se": "2 Pd at 2.49 Å (98° apart) and 6 K (2 at 3.33 and 4 at 3.35 Å)"}, "shortest_distances_of_other_pairs_Å": {"K–Pd": 3.46, "K–K": 3.75, "Pd–Pd": 3.75}, "lowest_mixture_of_other_formulas": [{"formula": "K2Pd3Se4", "space_group": "Fddd", "share_of_atoms": 0.6, "formation_energy_eV_per_atom": -0.787, "structure_is_from": "the Materials Project"}, {"formula": "K2Se", "space_group": "Fm-3m", "share_of_atoms": 0.4, "formation_energy_eV_per_atom": -1.292, "structure_is_from": "the Materials Project"}], "energy_above_that_mixture_meV_per_atom": -62}, "structure": {"cell": {"a": 3.752, "b": 7.364, "c": 9.572}, "sites": [["K", "4i", 0, 0, 0.3033], ["Pd", "2b", 0, 0.5, 0.5], ["Se", "4g", 0, 0.2227, 0]], "relaxed_in": "r²SCAN+rVV10", "before_relaxation": {"source": "a calculated one from the Materials Project", "space_group": "Immm", "cell": {"a": 3.771, "b": 7.439, "c": 9.677}, "sites": [["K", "4i", 0, 0, 0.3043], ["Pd", "2b", 0, 0.5, 0.5], ["Se", "4g", 0, 0.2203, 0]]}}, "notes_on_the_results": {"notes": ["Through its 4 Se, Pd shares edges with 2 Pd. That count leaves out K.", "Learned potentials relaxed some other structures of this formula and put them higher, and DFT didn't calculate them, so one may still be lower. The nearest is in space group Cmc2_1, and is estimated to lie about 25 meV per atom higher.", "The relaxed crystal is itself among the listed phases, one from the Materials Project, and the Materials Project or the COD lists a sample in its space group.", "No moments survive from a start with parallel spins.", "The band gap is indirect, from the zone-boundary point k = (0, 0, 1) to a point near k = (0.27, 0.5, 0). The least direct gap lies at a point near k = (0.24, 0.5, 0.01). Here k is in the reciprocal axes of the conventional cell.", "At its size, the gap in r²SCAN+rVV10 is typically 20 to 40% too narrow, by our tests, and can be under half the real one."]}, "run_times": {"relaxation_and_ground_state": ["r²SCAN+rVV10 single point, 2 runs (5 atoms): 7 s (72 k-points, spin-polarised) and 8 s (288 k-points) on 4 vCPUs (AMD EPYC).", "r²SCAN+rVV10 relaxation (5 atoms, 72 k-points, 5 steps): 7 s on 4 vCPUs (AMD EPYC).", "r²SCAN+rVV10 single point with band energies, 3 runs (5 atoms, 72 k-points): from 6 s (bands at 33 k-points) to 10 s (bands at 102 k-points) on 4 vCPUs (AMD EPYC), summing to 23 s.", "Together these used 3.0 vCPU-minutes."]}}